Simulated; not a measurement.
{"fragment": "Al(CH3CH(CH2)CH3)Cp", "formula": "AlC9H14", "abbreviations": {"CH3CH(CH2)CH3": "isobutyl, C4H9", "Cp": "cyclopentadienyl, C5H5"}, "face": "γ-TiAl(110)", "about": "Part of a network of reactions for the thermal atomic layer deposition of TiAl on itself. The slab was cut from the crystal at rev-vdW-DF2's lattice (a = 2.808, c = 4.064 Å), and is 8.4 Å thick, with its lowest 57% of atoms held and Al outermost. Its indices are those of the usual four-atom cell, whose a is √2 times that one. In rev-vdW-DF2 it had the lowest surface energy, by only 1 to 3%, of 8 endings of 5 low-index faces that aren't polar, each in its smallest cell, at chemical potentials midway between those of the film's equilibria with its two neighbouring solids. In rev-vdW-DF2's tests of this slab with Cl, CO and an adatom, a finer k-mesh than the energies' moved an energy of adsorption by up to 0.02 eV (1.3%), a wider cell (where the site was the same) by 0.02 eV (1.4%), and more held layers by 0.09 eV (6.0%), where the percentages are of those energies' mean size. The film is taken to be this form of the crystal, though it may grow in another, or be amorphous. The clean slab has no moment in rev-vdW-DF2, but r²SCAN+rVV10 has a magnetic state that is 5 meV an atom lower, which isn't used.", "method": "Plane-wave PAW DFT. rev-vdW-DF2 made the structures and vibrations, from starts that learned potentials proposed, and r²SCAN+rVV10, optB88-vdW and RPBE are single points on those structures. optB88-vdW is close kin to rev-vdW-DF2, so their agreement shows little, and RPBE has no dispersion, so it binds large fragments too weakly. A star marks what is adsorbed. Each fragment is alone in its cell on a clean face, where a film that grows is crowded and rough. Energies are electronic, with no zero-point energy unless they say so. The slab is Al64Ti48, with its lowest 64 atoms held, in a cell of 1.83 nm² by 27.5 Å, with a dipole correction. Its k-mesh is 2×2 shifted for structures and 2×2 shifted for energies, which are extrapolated from a Gaussian smearing of 0.2 eV. Each energy had a search for lower electronic states. rev-vdW-DF2's also tested for a magnet, and the other methods have spin only where it found one. Free molecules and solids were relaxed in rev-vdW-DF2 too, in cells and meshes of their own, and each method has one cutoff for them and the slab. Atoms count as bonded within 1.22 times the sum of their covalent radii plus 0.1 Å, and hollows of different stacking aren't told apart. Wavenumbers are with the slab held still, so by the reduced mass the stretch of a bond to one of its atoms is too low, by up to about half where that atom is much the lighter.", "search": "The learned potential PET-MAD relaxed 112 starts, which were made by docking it at random sites. It then tried 96 changes to the lowest. Another learned potential relaxed 144 more starts. DFT relaxed 4 of the proposed structures.", "known_errors": ["Against 9 binding energies of H, O and small molecules on Ru, Rh and Ir, derived from measurements, the mean absolute error was 0.33 eV (29% of the mean size) in rev-vdW-DF2, 0.49 (43%) in r²SCAN+rVV10, 0.33 (29%) in optB88-vdW and 0.29 (25%) in RPBE. In rev-vdW-DF2, all of them were too strong. RPBE's error is mostly that of NH₃ and two alkanes, which it binds too weakly or not at all. In rev-vdW-DF2, 7 differences between them of over 0.2 eV (0.61 on average) were 25% off, and 100% had the right sign. So rev-vdW-DF2 missed our pass mark (0.2 eV and 25%, with differences under 50% off and 85% right in sign). Trends between faces are barely tested. No measured case had a halogen, a precursor or a large ligand, or was on Mo or a compound.", "In all 26 whole reactions that were checked against tabulated enthalpies (of metal halides, carbonyls and RuO₄), all four methods put the way from the gaseous precursor to the film too far uphill, by a mean 1.6 to 1.9 eV a molecule (47% to 57% of the mean size). Their spread doesn't show this error, and how it's shared among the steps is unknown.", "A random 75 early fragments were searched again, about three times as hard and from another seed. In rev-vdW-DF2 that found a state over 0.1 eV lower (3% of a mean formation energy) in 6 of them, by at most 0.8 eV. The larger ones among them had had about 50 to 65 starts on PET-MAD, where later ones have 112."], "first_starts_that_became_something_else_on_PET-MAD": {"Al(Cp)* + CH3CH(CH2)CH3*": 4, "Al(cyclo[CCHCHCHCH])(CH3CH(CH2)CH3)* + H*": 2, "Al(CH3CH(CH2)CH3)* + (Cp)*": 2}, "formation_energy_eV": {"reaction": "Al(solid) + 9 CH4(g) → Al(CH3CH(CH2)CH3)(Cp)* + 11 H2(g)", "rev-vdW-DF2": 7.06, "r²SCAN+rVV10": 8.07, "optB88-vdW": 6.89, "RPBE": 9.54, "range": "2.65 eV, 34% of their mean size (1.18 eV without RPBE)", "signs": "agree"}, "in_rev-vdW-DF2": {"bonded": "Al to 3 Al and 1 Ti; C to 1 Al", "bonds_to_the_slab_Å": {"Al1–Al(s)": [2.72, 2.8, 3.13], "Al1–Ti(s)": [2.73], "C15–Al(s)": [2.4]}, "own_bonds_Å": {"Al1–C2": 2.04, "C2–C5": 1.54, "C5–C7": 1.53, "C5–C11": 1.53, "C15–C17": 1.41, "Al1–C19": 2.25, "C17–C19": 1.42, "C19–C21": 1.45, "C15–C23": 1.43, "C21–C23": 1.4}, "bader_charge_e": -0.46, "bader_charges_e": {"Al1": 1.06, "C2": -0.66, "C5": 0.07, "C7": 0.02, "C11": 0.02, "C15": -0.28, "C17": -0.11, "C19": -0.36, "C21": -0.15, "C23": -0.08}, "work_function_eV": {"clean": 4.27, "with_it": 4.08}, "d_band_centre_of_the_bonded_atoms_when_clean_eV": 1.13, "largest_move_of_a_slab_atom_Å": 0.17, "wavenumbers_cm-1": "32 44 50 70 74 86 111 129 134 143 196 203 221 240 275 291 331 376 411 570 577 584 648 721 754 762 796 820 822 849 860 888 928 938 977 987 1015 1036 1050 1054 1109 1145 1151 1183 1241 1281 1319 1339 1343 1355 1361 1387 1408 1424 1433 1434 1444 1446 2781 2874 2900 2915 2921 2958 2984 2988 2993 3103 3108 3120 3127 3139", "poses_and_their_eV_above_it_on_the_structures_mesh": [["Al to 3 Al and 1 Ti; C to 1 Al", 0.0], ["Al to 3 Al and 1 Ti", 0.03], ["Al to 3 Al and 1 Ti; C to 1 Al", 0.05]], "structure_Å": "Al1 0.00 0.00 1.49; C2 -1.58 -0.21 2.77; H3 -2.38 0.48 2.42; H4 -1.24 0.21 3.74; C5 -2.18 -1.60 3.04; H6 -2.50 -2.06 2.07; C7 -3.45 -1.51 3.90; H8 -3.88 -2.50 4.08; H9 -3.22 -1.06 4.88; H10 -4.21 -0.88 3.41; C11 -1.16 -2.55 3.66; H12 -0.28 -2.68 3.00; H13 -1.59 -3.55 3.83; H14 -0.80 -2.17 4.63; C15 3.28 1.29 2.40; H16 4.31 1.53 2.14; C17 2.80 0.00 2.74; H18 3.36 -0.93 2.69; C19 1.46 0.13 3.19; H20 0.94 -0.63 3.76; C21 1.15 1.54 3.18; H22 0.22 1.99 3.54; C23 2.25 2.24 2.68; H24 2.33 3.31 2.54; Ti(s) 0.57 -0.18 -1.18; Al(s) -1.87 -1.20 -0.09; Al(s) 0.45 -2.72 0.01; Al(s) 0.64 2.32 0.06; Al(s) 2.93 0.61 0.12"}, "run_times": ["a search for a fragment's poses with the learned potential PET-MAD (136 atoms): 1,709 s on 16 vCPUs (AMD EPYC).", "relaxations with a learned potential, and not DFT (136 atoms): 25 s on one shared H100.", "rev-vdW-DF2 relaxation of a slab, 5 runs (112 to 136 atoms): 58 to 2,073 s each on 16 vCPUs (AMD EPYC, Intel Xeon).", "rev-vdW-DF2 single point on a slab, with a search for lower electronic states, 4 runs (112 to 136 atoms): 32 to 2,138 s each on 16 vCPUs (AMD EPYC, Intel Xeon).", "r²SCAN+rVV10 single point on a slab, with a search for lower electronic states, 2 runs (112 to 136 atoms): 96 to 159 s each on 16 vCPUs (AMD EPYC).", "optB88-vdW single point on a slab, with a search for lower electronic states, 2 runs (112 to 136 atoms): 53 to 198 s each on 16 vCPUs (AMD EPYC, Intel Xeon).", "RPBE single point on a slab, with a search for lower electronic states, 2 runs (112 to 136 atoms): 35 to 151 s each on 16 vCPUs (AMD EPYC, Intel Xeon).", "rev-vdW-DF2 force constants of an adsorbate by finite differences in the DFT code, 4 runs (136 atoms): 1,599 to 3,154 s each on 16 vCPUs (Intel Xeon)."]}